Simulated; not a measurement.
{"formula": "Sn", "space_group": "Pm-3m", "property": "optical response and colour of a metal", "method": {"name": "r²SCAN", "program": "dft", "known_error": "In our tests on 21 metals, its reflectance near 633 nm missed the measured one by 4 percentage points in the median, but by 19 to 28 in copper, TiN and AuAl₂, and in an earlier test by 38 in VN."}, "notes": ["The spectrum is that of independent particles, without local fields or spin–orbit coupling. The free electrons' damping isn't calculated, but taken as 0.1 eV. The transitions between bands are smeared by 0.1 eV, and their lifetimes, which would smooth peaks and dips, are left out.", "A reflectance is a flat surface's at normal incidence, and the colour is that of its mirror reflection in daylight. They and ε are means over polarisations. The film is free-standing and has that mean ε, and the sunlight is AM1.5G. The sphere is far smaller than the wavelength, and a value for a range is a mean over photon energy.", "The lowest plasmon is taken as the first energy at which ε₁ rises through zero with an ε₂ under 2, or under 5 if that zero is sharp. The strongest peak of energy loss can lie far higher. Over 8 eV ε₁ often grazes zero, so the plasmon can be many eV wide, and another zero could have counted. Its energy hasn't been tested against measurement.", "The remaining notes are on the crystal's structure and ground state.", "r²SCAN puts grey tin, the reference for Sn, about 0.1 eV per atom too far below white tin, the metal (against the real difference in Mehl et al., arXiv:2010.07168). So a metal's formation energy can be about 0.1 eV too high for each Sn atom, as our fit to measured intermetallics also finds, with a wide scatter. That changes its energy above the hull only where elemental Sn is a competing phase."], "caution": "The crystal's structure or ground state is in some doubt; see the notes after the results.", "structure": {"cell": {"a": 3.056}, "sites": [["Sn", "1a", 0, 0, 0]], "relaxed_in": "r²SCAN", "starting_structure": "a calculated one from the Alexandria database"}, "values": {"unscreened_plasma_energy_of_free_electrons_eV": 10.31, "lowest_plasmon_eV": 13.71, "interband_onset_eV": null, "reflectance_percent": {"450 nm": 92, "550 nm": 93, "633 nm": 94, "650 nm": 94}, "permittivity_at_633_nm": {"ε1": -38, "ε2": 8.1}, "interband_ε2": {"0.5 eV": 29, "0.75 eV": 41, "1 eV": 104, "1.25 eV": 33, "1.5 eV": 16, "2 eV": 6.3, "3 eV": 2.4, "5 eV": 4.4}, "plasmonic_quality_−ε1/ε2_at_633_nm": 4.7, "colour_CIELAB": {"L*": 97, "a*": 0, "b*": 1, "C*": 1}, "sunlight_absorbed_by_an_opaque_piece_percent": 7, "daylight_through_a_10_nm_film_percent": 20, "absorption_of_a_small_sphere_in_water_um2_per_um3": {"400 to 700 nm": 3.4, "700 to 1350 nm": 0.63}, "mean_interband_ε2_from_800_to_2500_nm": 47}, "ground_state": {"method": "r²SCAN", "program": "dft", "energy_above_hull_meV_per_atom": 142, "magnetic_order": "none"}, "notes_on_the_results": {"notes": ["With the transitions between bands, the lowest plasmon lies at 13.71 eV, where the mean ε₁ rises through zero and ε₂, with the free electrons' part, is 0.20.", "Up to 8 eV, the mean ε₂ of the transitions between bands has local peaks of 107 at 1.0 eV and 8.0 at 5.4 eV. It is already over 1 at 0.3 eV, the lowest energy that is looked at, so no onset is given. But it falls under 1 higher up. Counting only energies below 5 eV, it stays there longest from 4.07 eV, and that stretch ends at 4.60 eV. A clear window, in which it stays under 1 just above the plasmon, is looked for only where the plasmon lies under 5 eV.", "Between 0.5 and 5 eV, a small sphere of it in water absorbs with its most prominent peak at 4.44 eV, where its cross-section for each volume is 517 μm² per μm³ and ε is −3.5 + 0.92i. The sphere's plasmon needs ε₁ near −3.5 and a small ε₂.", "The remaining notes are on the crystal's structure and ground state.", "The crystal's relaxation began in space group Pa-3 with 8 atoms in the primitive cell, and ended within 0.03 Å of the higher symmetry of space group Pm-3m.", "Another structure of this formula, a measured one (COD 9008568) in space group Fd-3m, lies 142 meV per atom below the crystal."]}, "run_times": {"this_property": ["r²SCAN single point with independent-particle optics (1 atom, 2,048 k-points, 17 bands, k·p interpolation between the k-points): 13 s on 4 vCPUs (Intel Xeon)."]}}